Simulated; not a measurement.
{"formula": "C16H8O8Th", "space_group": "C2/c", "property": "electric field gradients and quadrupole couplings", "method": {"name": "r²SCAN+rVV10", "program": "dft", "known_error": "In our tests on 74 crystals, 83 quadrupole couplings of various elements lay typically 10% from the measured ones, and within 25% four times in five, though small ones can be far off."}, "notes": ["The gradients are for atoms at rest. Vzz is the tensor's principal value of largest size. A coupling is the size of eQVzz/h, for the isotope's tabulated quadrupole moment Q (Stone, IAEA, INDC(NDS)-0833, 2021). A site's number counts its element's sites in the structure's order.", "Spin–orbit coupling is left out, which can move the gradients at and beside Th. In our tests it moved some heavy elements' by next to nothing, and Bi's in Bi₂Se₃ by over half.", "We haven't compared a gradient at Th with measurement, so the known error doesn't cover it.", "Our tests had no ²H. Where water or a CH₃, NH₃ or NH₄ group turns, a measured coupling is an average, and can be far smaller.", "The remaining notes are on the crystal's structure and ground state.", "The gap in r²SCAN+rVV10 is typically 20 to 30% too narrow, by our tests."], "caution": "Some of these results are doubtful; see the notes after them.", "structure": {"cell": {"a": 11.655, "b": 17.941, "c": 9.182, "beta": 115.55}, "sites": [["Th", "4e", 0, 0.0203, 0.25], ["H", "8f", 0.0914, 0.4298, 0.0516], ["H", "8f", 0.1442, 0.4273, 0.5424], ["H", "8f", 0.1272, 0.1651, 0.7731], ["H", "8f", 0.2489, 0.2295, 0.2663], ["C", "8f", 0.0505, 0.4285, 0.1373], ["C", "8f", 0.0801, 0.4272, 0.4149], ["C", "8f", 0.1107, 0.1279, 0.0479], ["C", "8f", 0.1308, 0.431, 0.3021], ["C", "8f", 0.1816, 0.1914, 0.0221], ["C", "8f", 0.1813, 0.2025, 0.8714], ["C", "8f", 0.2306, 0.0551, 0.6404], ["C", "8f", 0.2502, 0.2391, 0.1507], ["O", "8f", 0.0645, 0.079, 0.938], ["O", "8f", 0.1001, 0.1245, 0.1782], ["O", "8f", 0.1587, 0.0689, 0.4942], ["O", "8f", 0.1928, 0.028, 0.739]], "relaxed_in": "r²SCAN+rVV10", "starting_structure": "a measured one from the Crystallography Open Database"}, "values": {"sites": {"Th": {"Vzz_1e21_V_per_m2": 21.4, "asymmetry": 0.1, "isotope": "229Th", "quadrupole_coupling_size_MHz": 1606, "highest_NQR_line_MHz": 481}, "H1": {"Vzz_1e21_V_per_m2": 2.88, "asymmetry": 0.05, "isotope": "2H", "quadrupole_coupling_size_MHz": 0.199, "highest_NQR_line_MHz": 0.152}, "H2": {"Vzz_1e21_V_per_m2": 2.84, "asymmetry": 0.05, "isotope": "2H", "quadrupole_coupling_size_MHz": 0.196, "highest_NQR_line_MHz": 0.149}, "H3": {"Vzz_1e21_V_per_m2": 2.86, "asymmetry": 0.05, "isotope": "2H", "quadrupole_coupling_size_MHz": 0.198, "highest_NQR_line_MHz": 0.151}, "H4": {"Vzz_1e21_V_per_m2": 2.86, "asymmetry": 0.04, "isotope": "2H", "quadrupole_coupling_size_MHz": 0.198, "highest_NQR_line_MHz": 0.15}, "C1": {"Vzz_1e21_V_per_m2": 3.28, "asymmetry": 0.08}, "C2": {"Vzz_1e21_V_per_m2": 3.36, "asymmetry": 0.11}, "C3": {"Vzz_1e21_V_per_m2": 3.77, "asymmetry": 0.54}, "C4": {"Vzz_1e21_V_per_m2": 2.57, "asymmetry": 0.52}, "C5": {"Vzz_1e21_V_per_m2": 2.58, "asymmetry": 0.53}, "C6": {"Vzz_1e21_V_per_m2": 3.36, "asymmetry": 0.1}, "C7": {"Vzz_1e21_V_per_m2": 3.83, "asymmetry": 0.51}, "C8": {"Vzz_1e21_V_per_m2": 3.39, "asymmetry": 0.1}, "O1": {"Vzz_1e21_V_per_m2": -12.1, "asymmetry": 0.84, "Vzz_axis": "at 89° to its shortest bond (to C)", "isotope": "17O", "quadrupole_coupling_size_MHz": 7.48, "highest_NQR_line_MHz": 2.03}, "O2": {"Vzz_1e21_V_per_m2": -12.1, "asymmetry": 0.61, "Vzz_axis": "at 85° to its shortest bond (to C)", "isotope": "17O", "quadrupole_coupling_size_MHz": 7.48, "highest_NQR_line_MHz": 2.11}, "O3": {"Vzz_1e21_V_per_m2": -12.9, "asymmetry": 0.69, "Vzz_axis": "at 88° to its shortest bond (to C)", "isotope": "17O", "quadrupole_coupling_size_MHz": 7.97, "highest_NQR_line_MHz": 2.22}, "O4": {"Vzz_1e21_V_per_m2": -12.6, "asymmetry": 0.67, "Vzz_axis": "at 86° to its shortest bond (to C)", "isotope": "17O", "quadrupole_coupling_size_MHz": 7.78, "highest_NQR_line_MHz": 2.17}}}, "ground_state": {"method": "r²SCAN+rVV10", "program": "dft", "energy_above_hull_meV_per_atom": 185, "magnetic_order": "none"}, "notes_on_the_results": {"notes": ["By Löwdin's projections, O2's p orbital along the axis of Vzz holds 1.79 electrons, and the two across it 1.50 each on average; O3's p orbital along the axis of Vzz holds 1.81 electrons, and the two across it 1.50 each on average; O4's p orbital along the axis of Vzz holds 1.80 electrons, and the two across it 1.50 each on average. These counts move charge from anions to cations, so they compare only between sites with like neighbours, and to about 0.03 electron. In our tests such counts followed large changes of a gradient, but not always those of about 10%.", "Where the asymmetry is near 1, Vzz's sign and axis say little."]}, "run_times": {"this_property": ["r²SCAN+rVV10 single point with electric field gradients (66 atoms, 63 k-points): 35 s on 16 vCPUs (AMD EPYC).", "r²SCAN+rVV10 single point (66 atoms, 63 k-points): 47 s on 16 vCPUs (AMD EPYC).", "Together these used 22 vCPU-minutes."]}}